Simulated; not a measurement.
{"formula": "SrNiF6", "space_group": "R-3m", "property": "surface energy and band edges", "of": {"face": "(1 0 -1 0)", "termination": "F (out of 3 F), with 2 F (out of 3 F) at 0.71 Å and SrNi at 1.41 Å beneath it as cut"}, "method": {"name": "r²SCAN+U (U = 2.4 eV on Ni) on a slab, with HSE06 for the band edges that are marked so", "program": "dft", "known_error": "In our tests on ten faces, ionisation energies were on average 0.4 eV off in HSE06 and 0.8 in r²SCAN, and up to 1.1 and 1.7 too low (MgO), and seven faces' affinities 0.3 and 0.4 eV off on average, and up to 0.9 and 1.2; the surface energy is untested. No slab in those tests had a U."}, "notes": ["The band edges are the crystal's own, and leave out the face's states in the gap.", "The cut isn't flat, but goes round some atoms.", "The cut breaks 17.0 Sr–F (2.69 Å) bonds per nm², for the two new faces together.", "With a U, the d or f electrons at a face may have several states, and no other was sought.", "The slab is bare and stoichiometric. A learned potential (PET-OMat) chose its cut and starting positions, from which r²SCAN+U relaxed it, with its middle held. A reconstruction may have been missed.", "The remaining notes are on the crystal's structure and ground state.", "In a compound of low-spin Fe, Co or Ni without moments, the gap in r²SCAN+U can be too wide as well as too narrow."], "caution": "Some of these results are doubtful; see the notes after them.", "structure": {"cell": {"a": 7.106, "c": 6.626}, "sites": [["Sr", "3a", 0, 0, 0], ["Ni", "3b", 0, 0, 0.5], ["F", "18h", 0.115, 0.885, 0.6615]], "relaxed_in": "r²SCAN+U (U = 2.4 eV on Ni)", "starting_structure": "a measured one from the Crystallography Open Database", "slab": {"atoms": 64, "thickness_A": 16.4, "surface_cell": {"a": 6.63, "b": 7.11, "gamma": 90.0}}}, "values": {"surface_energy_J_per_m2": 0.34, "ionisation_energy_eV": 9.87, "electron_affinity_eV": 7.6, "ionisation_energy_hse06_eV": 11.1, "electron_affinity_hse06_eV": 7.17, "gap_at_face_eV": 1.81, "filled_surface_states_above_valence_top_eV": 0.47, "tensile_surface_stress_averaged_over_directions_N_per_m": 0.8, "outer_atoms_move_out_from_slab_middle_A": {"F": -0.02}}, "ground_state": {"method": "r²SCAN+U", "program": "dft", "energy_above_hull_meV_per_atom": 0, "magnetic_order": "none"}, "notes_on_the_results": {"notes": ["The band edges in HSE06 rest on its gap for the crystal, of 3.93 eV. If this gap lies between the filled and the empty d levels of Ni, HSE06 may overstate it, since in pyrite it sets such levels over 1 eV farther apart than GW does (Zhang and Jiang, 2021, Front. Chem. 9, 747972)."]}, "run_times": {"this_property": ["The learned potential PET-OMat, first guess at the structure, which DFT may not use (8 atoms): 9 s on 4 vCPUs (Intel Xeon).", "The learned potential PET-OMat, screening and relaxations of candidate slabs, 3 runs (at most 128 atoms): from 72 s (1 face) to 7.1 min (13 faces) on 16 vCPUs, summing to 9.8 min.", "r²SCAN+U relaxation in a fixed cell, 6 runs (cell with vacuum): from 14 s (24 atoms, 12 k-points, 5 steps) to 34 s (64 atoms, 9 k-points, 5 steps) on 16 vCPUs (AMD EPYC), summing to 2.1 min.", "r²SCAN+U single point, 8 runs: from 7 s (8 atoms, 144 k-points) to 41 s (40 atoms, 4 k-points, cell with vacuum) on 4 vCPUs (AMD EPYC), summing to 2.4 min.", "r²SCAN+U single point, 4 runs (cell with vacuum): from 15 s (48 atoms, 15 k-points) to 36 s (64 atoms, 12 k-points) on 16 vCPUs (AMD EPYC), summing to 84 s.", "r²SCAN+U single point with band energies, 3 runs (cell with vacuum): from 35 s (40 atoms, 20 k-points, bands at 29 k-points) to 42 s (64 atoms, 12 k-points, bands at 16 k-points) on 16 vCPUs (AMD EPYC), summing to 1.9 min.", "r²SCAN+U single point with band energies (8 atoms, 5×5×5 k-mesh, bands at 1 k-point): 7 s on 4 vCPUs (AMD EPYC).", "HSE06 single point with band energies (8 atoms, 5×5×5 k-mesh, bands at 3 k-points): 12 s on 16 vCPUs (AMD EPYC).", "HSE06 single point, 3 runs (cell with vacuum): from 2.1 min (24 atoms, 6 k-points) to 6.2 min (40 atoms, 4 k-points) on 16 vCPUs (AMD EPYC), summing to 13 min.", "Together these used 7.7 vCPU-hours.", "These runs were for 3 cuts of its faces together."]}}